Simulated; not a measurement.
{"formula": "ZrTi2Ir2In3", "space_group": "Amm2", "property": "plasma frequency and Fermi velocity", "method": {"name": "r²SCAN", "program": "The DFT code and BoltzTraP2 26.3.1", "known_error": "In our tests on 28 metals, its plasma frequencies missed the measured ones by 13% in the median and were mostly too high, most of all in the magnets Fe and FeSn, at 1.7 and 2.6 times the measured."}, "notes": ["BoltzTraP2 interpolated the bands from 604 irreducible k-points. The sums over the Fermi surface are at 300 K, without spin–orbit coupling. The plasma frequency is Drude's, unscreened. All electrons are taken to have one mean free path λ, which isn't calculated. Correlations that make electrons heavier are left out."], "values": {"plasma_frequency_eV": 2.09, "rms_fermi_velocity_1e5_m_per_s": 3.48, "resistivity_times_mean_free_path_1e-16_ohm_m2": 41.0, "lowest_plasma_frequency_eV": 1.61, "highest_plasma_frequency_eV": 2.76, "resistivity_times_mean_free_path_along_best_axis_1e-16_ohm_m2": 26.4, "resistivity_times_mean_free_path_along_worst_axis_1e-16_ohm_m2": 61.1}, "structure": {"cell": {"a": 3.103, "b": 12.882, "c": 7.406}, "sites": [["Zr", "2a", 0, 0, 0], ["Ti", "4d", 0, 0.2097, 0.3698], ["Ir", "4e", 0.5, 0.1717, 0.0834], ["In", "2b", 0.5, 0, 0.3521], ["In", "4e", 0.5, 0.1191, 0.6954]], "relaxed_in": "r²SCAN", "starting_structure": "a calculated one from the Open Quantum Materials Database"}, "ground_state": {"method": "r²SCAN", "program": "dft", "energy_above_hull_meV_per_atom": 24, "magnetic_order": "none"}, "notes_on_the_results": {"notes": ["The plasma frequency is 2.76 eV along a, 1.71 along c and 1.61 along b, with a root mean square of 2.09. On their own k-mesh, these sums have 0.26 states per eV and atom at the Fermi level.", "The resistivity times λ is 26.4 × 10⁻¹⁶ Ω m² along a, 53.0 along c and 61.1 along b, with a harmonic mean of 41.0."]}, "run_times": {"this_property": ["r²SCAN single point with band energies (8 atoms, 351 k-points, bands at 93 k-points): 34 s on 4 vCPUs (AMD EPYC).", "r²SCAN single point with band energies, 4 runs (8 atoms, 351 k-points): from 18 s (bands at 240 k-points) to 24 s (bands at 320 k-points) on 16 vCPUs (AMD EPYC), summing to 88 s.", "BoltzTraP2, band interpolation and Boltzmann transport, 3 runs (8 atoms, 5 bands): from 3 s (240 irreducible k-points) to 5 s (604 irreducible k-points) on 4 vCPUs (AMD EPYC), summing to 12 s.", "Together these used 27 vCPU-minutes."]}}